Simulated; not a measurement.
{"material": "amorphous Ge₂₄Se₆₅Te₁₁", "nominal_atomic_percent": {"Ge": 24.0, "Se": 65.0, "Te": 11.0}, "how_its_cells_were_made": "A learned potential (a NEP) cooled 6 melts of about 100 atoms (starting temperature 1200 K) at 0.7 K/ps, under 0.3 GPa, and another, PET-MAD, annealed them. VASP, in r²SCAN+rVV10 without spin, then relaxed each glass's atoms and volume at 0 K. The melts were cooled under a load, which was chosen to bring six trial glasses near their measured densities. So fast a quench leaves more disorder than a real glass has, and the composition may really crystallise or unmix.", "cells": 6, "density": {"method": "The volume that VASP's r²SCAN+rVV10 gave after the learned potential's quench.", "known_error": "It was about 4% under the measured density in 32 chalcogenide glasses and films.", "g_per_cm3": 4.34}, "thermal_conductivity": {"method": "Calculated by the harmonic theory of Allen and Feldman, in r²SCAN+rVV10 without spin, by our plane-wave PAW DFT code. That relaxed each cell's atoms again at its volume, to 0.003 eV/Å, and found its force constants by perturbation theory, at 300 eV and Γ. They were interpolated to 4×4×4 wavevectors, with the long-ranged forces of the Born charges. A mode's diffusivity sums its couplings to the others by the heat flux, and we gave that sum's delta function a Gaussian's standard deviation of 0.37 meV, which is four spacings of the lower half of the modes. The modes have Bose–Einstein statistics, and the structure is frozen at every temperature. Anharmonicity, the long free paths of sound waves, any electrons' heat and a film's interfaces are left out.", "known_error": "It usually reads low, and it failed its check on changes. For about 35 chalcogenide glasses and films at room temperature, it gave a median of about 0.75 of the measured value, and 0.6 to 1.15 for eight in ten. Most bulk selenides read about 0.7, as did Ge₂Sb₂Te₅, the best-measured film, while one laboratory's films and two Te-rich glasses mostly read high. It followed the changes among bulk Ge–Ga–Se glasses, but among like tellurides it did worse than assuming none. Other temperatures are unchecked, and many such glasses soften or crystallise below 600 K.", "numerical_tests": "In tests on about ten chalcogenide cells, another k-point moved the value at 300 K by up to 4%, and the recommended 500 eV by about 1% at most. Leaving out the Born charges' forces lowered it by 2 to 6%. VASP's force constants, with our own sum, gave 7% more in one cell. Twice the atoms moved GeSe₂'s by −1 ± 3%.", "cautions": ["Some of these results are doubtful; see the notes after them."], "at_300_k_w_per_m_k": 0.128, "its_standard_error_over_the_cells": 0.003, "by_cell_at_300_k_w_per_m_k": {"1": 0.131, "2": 0.122, "3": 0.121, "4": 0.14, "5": 0.131, "6": 0.12}, "thermal_diffusivity_at_300_k_mm2_per_s": 0.103, "by_temperature_w_per_m_k": {"100 K": 0.115, "150 K": 0.122, "200 K": 0.125, "250 K": 0.127, "300 K": 0.128, "400 K": 0.129, "500 K": 0.129, "600 K": 0.129}, "notes_on_the_results": {"cautions": ["In cells 2, 4 and 6, some interpolated modes away from Γ are imaginary, and are left out."]}}, "minimum_thermal_conductivity": {"method": "Cahill and Pohl's formula, for comparison, with the speeds of sound from Voigt's averages of VASP's r²SCAN+rVV10 elastic constants. For those a learned potential proposed how the ions follow a strain.", "known_error": "It reads high. For about 35 chalcogenides, the value at 300 K was a median 1.3 times the measured one, and 1.1 to 2.1 for eight in ten. Such cells' Young's moduli average about 14% under the measured ones, so the speeds are probably a little low.", "longitudinal_and_transverse_speeds_km_per_s": [2.06, 1.11], "at_300_k_w_per_m_k": 0.24, "at_high_temperature_w_per_m_k": 0.24}, "thermodynamics": {"method": "Our harmonic sums over the same r²SCAN+rVV10 modes of our DFT code, at constant volume.", "known_error": "They weren't checked against measurements. They leave out anharmonicity, expansion, the glass transition and the configurational entropy.", "heat_capacity_j_per_g_k": {"100 K": 0.208, "150 K": 0.248, "200 K": 0.268, "250 K": 0.279, "300 K": 0.285, "400 K": 0.292, "500 K": 0.295, "600 K": 0.297}, "vibrational_entropy_at_300_k_j_per_k_and_mole_of_atoms": 41.7, "zero_point_energy_mev_per_atom": 26.9}, "vibrations": {"method": "Our sums over the same harmonic r²SCAN+rVV10 modes and Allen–Feldman diffusivities of our DFT code, with the cells pooled. A participation ratio is 1 where all atoms share a mode's energy equally.", "known_error": "They weren't checked against measurements. In four cells of various glasses, VASP's wavenumbers agreed within about 5 cm⁻¹ (root mean square). So small a cell describes the lowest band poorly, and overstates a localised mode's participation ratio.", "columns": ["per cent of the modes", "their mean diffusivity in mm²/s", "per cent of the conductivity at 300 K", "their mean participation ratio at Γ", "per cent of the infrared intensity at Γ, by the Born charges of every cell"], "by_wavenumber_per_cm": {"0 to 20": [3.3, 0.414, 14.0, 0.37, 0.3], "20 to 40": [9.0, 0.255, 23.6, 0.45, 0.9], "40 to 60": [10.4, 0.182, 19.4, 0.43, 1.7], "60 to 80": [11.0, 0.14, 15.7, 0.43, 2.3], "80 to 100": [10.8, 0.1, 10.9, 0.41, 3.3], "100 to 120": [8.2, 0.069, 5.7, 0.34, 4.4], "120 to 140": [4.9, 0.039, 1.9, 0.24, 2.7], "140 to 160": [1.9, 0.014, 0.3, 0.14, 1.3], "160 to 180": [1.9, 0.007, 0.1, 0.07, 2.5], "180 to 200": [5.6, 0.015, 0.8, 0.1, 4.8], "200 to 220": [5.0, 0.013, 0.6, 0.1, 3.9], "220 to 240": [3.9, 0.007, 0.2, 0.07, 7.6], "240 to 260": [6.0, 0.031, 1.7, 0.13, 27.2], "260 to 280": [6.6, 0.042, 2.5, 0.17, 18.2], "280 to 300": [6.3, 0.031, 1.7, 0.16, 11.1], "300 to 320": [4.9, 0.022, 0.9, 0.12, 7.1], "320 to 340": [0.4, 0.007, 0.0, 0.06, 0.8]}}, "dielectric_response": {"method": "Perturbation theory in r²SCAN+rVV10 by our DFT code, on one shifted k-point, with the ions' part from the harmonic modes at Γ. One soft mode can dominate that part in a cell, so these are medians over every cell.", "known_error": "These weren't checked against measurements, and defect levels in a quenched cell's gap can inflate them. In 99 chalcogenide cells the electronic constant was a median 6% above that of a method in VASP, and the static one 9%. In cell 2, the program warned that the k-points may be too few for this response.", "electronic_dielectric_constant": 7.18, "static_dielectric_constant": 12.4, "mean_born_charges_e": {"Ge": 2.38, "Se": -0.97, "Te": 0.6}}, "run_times": ["r²SCAN+rVV10 relaxation, perturbation theory with a field and Allen–Feldman sums in our DFT code, 6 runs (100 atoms): 1,051 to 1,364 s each on 16 vCPUs (AMD EPYC)."]}